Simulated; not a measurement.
{"formula": "Sc6RuTe2", "space_group": "P-62m", "property": "electron–phonon coupling and superconductivity", "method": {"name": "An attempt at harmonic phonons and their coupling to the electrons by linear response in r²SCAN, without spin–orbit coupling", "program": "dft", "known_error": "In our tests, several metals that have been made had an imaginary phonon in PBEsol, and of the 48 that didn't, three had one in r²SCAN."}, "structure": {"cell": {"a": 7.733, "c": 3.838}, "sites": [["Sc", "3f", 0.387, 0, 0], ["Sc", "3g", 0.762, 0, 0.5], ["Ru", "1a", 0, 0, 0], ["Te", "2d", "1/3", "2/3", 0.5]], "relaxed_in": "r²SCAN", "starting_structure": "a calculated one from the Materials Cloud three-dimensional crystals database, as copied in the data set Massive Atomic Diversity"}, "values": {"electron_phonon_coupling_lambda": null, "superconducting_temperature_K": null}, "ground_state": {"method": "r²SCAN", "program": "dft", "energy_above_hull_meV_per_atom": 0, "magnetic_order": "none"}, "notes_on_the_results": {"notes": ["No value is given. In r²SCAN it has an imaginary harmonic phonon, of 4.9i meV at Γ. The crystal may distort, or be held by its atoms' own motion, or the functional may be wrong. A mode this small can also come from too few k-points. Over the two modes of that frequency, Ru has 57% of the atoms' mean square displacement and Sc 40%. That displacement is 100% in the plane of a and b. Of the mean square motion between Ru and its nearest neighbours (Sc), 13% is along the bonds and the rest across them. The run stops at the first phonon past about 2.5i meV, so any that it hadn't reached may be more strongly imaginary."]}, "run_times": {"this_property": ["r²SCAN single point, 2 runs (9 atoms): 8 s (54 k-points) and 20 s (637 k-points) on 4 vCPUs (AMD EPYC).", "r²SCAN relaxation (9 atoms, 250 k-points, 2 steps): 19 s on 4 vCPUs (AMD EPYC).", "r²SCAN DFPT electron–phonon coupling with its ground state, Boltzmann resistivity and Eliashberg equations, stopped early after an imaginary phonon (9 atoms, 324 k-points, 12-point q-mesh): 15 min on 60 vCPUs (AMD EPYC).", "Together these used 15 vCPU-hours."]}}